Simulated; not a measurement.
{"formula": "YMg2", "space_group": "Fd-3m", "property": "optical response and colour of a metal", "method": {"name": "r²SCAN", "program": "dft", "known_error": "In our tests on 21 metals, its reflectance near 633 nm missed the measured one by 4 percentage points in the median, but by 19 to 28 in copper, TiN and AuAl₂, and in an earlier test by 38 in VN."}, "notes": ["The spectrum is that of independent particles, without local fields or spin–orbit coupling. The free electrons' damping isn't calculated, but taken as 0.1 eV. The transitions between bands are smeared by 0.1 eV, and their lifetimes, which would smooth peaks and dips, are left out.", "A reflectance is a flat surface's at normal incidence, and the colour is that of its mirror reflection in daylight. They and ε are means over polarisations. The film is free-standing and has that mean ε, and the sunlight is AM1.5G. The sphere is far smaller than the wavelength, and a value for a range is a mean over photon energy. The dip is the lowest clear local minimum from 390 to 750 nm, and its place is only rough.", "The lowest plasmon is taken as the first energy at which ε₁ rises through zero with an ε₂ under 2, or under 5 if that zero is sharp. The strongest peak of energy loss can lie far higher."], "values": {"unscreened_plasma_energy_of_free_electrons_eV": 3.8, "lowest_plasmon_eV": 4.45, "interband_onset_eV": null, "width_of_clear_window_above_plasmon_eV": 0.0, "reflectance_percent": {"450 nm": 51, "550 nm": 50, "633 nm": 45, "650 nm": 49}, "permittivity_at_633_nm": {"ε1": -2.0, "ε2": 8.6}, "dip_in_reflectance": {"wavelength_nm": 610, "reflectance_percent": 43}, "interband_ε2": {"0.5 eV": 121, "0.75 eV": 47, "1 eV": 34, "1.25 eV": 17, "1.5 eV": 9.9, "2 eV": 8.9, "3 eV": 11, "5 eV": 6.0}, "plasmonic_quality_−ε1/ε2_at_633_nm": 0.23, "colour_CIELAB": {"L*": 75, "a*": -2, "b*": -4, "C*": 4}, "sunlight_absorbed_by_an_opaque_piece_percent": 35, "daylight_through_a_10_nm_film_percent": 36, "absorption_of_a_small_sphere_in_water_um2_per_um3": {"400 to 700 nm": 23, "700 to 1350 nm": 6.5}, "mean_interband_ε2_from_800_to_2500_nm": 37}, "structure": {"origin_choice": 2, "cell": {"a": 8.55}, "sites": [["Y", "8a", 0.125, 0.125, 0.125], ["Mg", "16d", 0.5, 0.5, 0.5]], "relaxed_in": "r²SCAN", "starting_structure": "a calculated one from the Open Quantum Materials Database"}, "ground_state": {"method": "r²SCAN", "program": "dft", "energy_above_hull_meV_per_atom": 0, "magnetic_order": "none"}, "notes_on_the_results": {"notes": ["The mean ε₁ first rises through zero at 2.07 eV, but with an ε₂ of 11 that is too damped to count as a plasmon. The lowest zero that is sharp, or has little loss, is the plasmon at 4.45 eV.", "Up to 8 eV, the mean ε₂ of the transitions between bands has local peaks of 13 at 2.8 eV and 9.3 at 4.7 eV. It is already over 1 at 0.3 eV, the lowest energy that is looked at, so no onset is given. It is over 1 at the plasmon, so no clear window, in which it would stay under 1, opens there.", "Between 0.5 and 5 eV, a small sphere of it in water absorbs with its most prominent peak at 4.32 eV, where its cross-section for each volume is 106 μm² per μm³ and ε is −2.4 + 4.1i. The sphere's plasmon needs ε₁ near −3.5 and a small ε₂."]}, "run_times": {"this_property": ["r²SCAN single point with independent-particle optics (6 atoms, 7×7×7 k-mesh, 88 bands, k·p interpolation between the k-points): 23 s on 4 vCPUs (AMD EPYC)."]}}